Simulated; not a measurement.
{"formula": "Sn2P2Se6", "space_group": "P2_1/c", "property": "band gap under pressure", "method": {"name": "r²SCAN+rVV10, from cells of slightly less and more volume with the shape and atoms relaxed, at 0 K", "program": "dft", "known_error": "In our tests of r²SCAN on nine mostly stiff crystals without moments, the gap's dE/d ln V was on average 1.0 eV from the measured one and its dE/dP 7 meV per GPa, though a soft crystal's error per GPa can be many times that."}, "notes": ["The slopes leave out spin–orbit coupling, which can change them.", "The remaining notes are on the crystal's structure and ground state.", "The gap in r²SCAN+rVV10 is typically 20 to 30% too narrow, by our tests."], "values": {"gap_slope_with_pressure_meV_per_GPa": -138, "gap_slope_with_log_volume_eV": 3.41, "least_direct_gap_slope_with_log_volume_eV": 3.38, "hydrostatic_bulk_modulus_GPa": 24.7}, "structure": {"cell": {"a": 6.852, "b": 7.673, "c": 11.909, "beta": 124.36}, "sites": [["Sn", "4e", 0.2482, 0.128, 0.2891], ["P", "4e", 0.1224, 0.6062, 0.0673], ["Se", "4e", 0.1048, 0.1881, 0.9412], ["Se", "4e", 0.2912, 0.6985, 0.9646], ["Se", "4e", 0.3783, 0.0065, 0.7669]], "relaxed_in": "r²SCAN+rVV10", "starting_structure": "a measured one from the Crystallography Open Database"}, "ground_state": {"method": "r²SCAN+rVV10", "program": "dft", "energy_above_hull_meV_per_atom": 12, "band_gap_eV": 1.36, "band_gap_with_spin_orbit_eV": 1.33, "magnetic_order": "none"}, "notes_on_the_results": {"notes": ["With 2% less and more volume (steps of 0.02 in ln V), and the shape and atoms relaxed, the pressure changes by +0.52 and −0.47 GPa, which is a bulk modulus of 24.7 GPa. Each 1% of volume changes a by 0.21%, b by 0.42% and c by 0.32%, and the angles too.", "The r²SCAN+rVV10 gap changes by −67 meV when squeezed and by +69 meV when stretched, so dE/d ln V is 3.41 eV and dE/dP is −137.7 meV per GPa.", "The least direct gap changes by −67 meV when squeezed and by +68 meV when stretched, so its dE/d ln V is 3.38 eV and its dE/dP is −136.5 meV per GPa."]}, "run_times": {"this_property": ["r²SCAN+rVV10 relaxation in a fixed cell, 7 runs (20 atoms, 72 k-points): from 31 s (3 steps) to 79 s (7 steps) on 16 vCPUs (AMD EPYC), summing to 6.0 min.", "r²SCAN+rVV10 single point with band energies, 3 runs (20 atoms, 24 k-points, bands at 43 k-points): 15 to 20 s each on 16 vCPUs (AMD EPYC), summing to 52 s.", "Together these used 1.8 vCPU-hours."]}}